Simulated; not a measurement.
{"formula": "LaFe2SnO6", "space_group": "P1", "property": "lattice thermal conductivity", "of": {"temperature_K": 300}, "method": {"name": "the phonons' Boltzmann equation with three-phonon, four-phonon and isotope scattering but none by spins, and wave-like tunnelling between branches, on forces from r²SCAN+U", "program": "The DFT code, phono3py 4.13 and FourPhonon 1.3, with our own scripts for the force constants", "known_error": "In our test of r²SCAN near 300 K on 44 crystals that are bonded in three dimensions, it lay typically 13% above single crystals' measured values and 50% above polycrystals', and one in ten was off by a factor of 2. None of those was a metal or a magnet, or held hydrogen."}, "notes": ["The crystal is taken as perfectly ordered, and any mixing of its elements on one kind of site, as in a solid solution, would usually lower the conductivity, and greatly if their masses differ widely.", "The conductivity is a mean over directions, for the perfect lattice as it is at 0 K, whether or not that survives to this temperature.", "The force constants were fitted to the forces in 296 randomly displaced supercells, with Born charges found by perturbation theory with PBEsol+U, on the crystal as relaxed in that, with a U of 3.5 eV on Fe.", "The forces are those of the ferrimagnetic state that was calculated, at 0 K. Heat that the spins carry is left out, and so is their scattering of phonons. That scattering would lower the lattice's part, above all where the spins are disordered. In our test at 300 K, MnF₂, MnO and MnTe, and NiO and Fe₂O₃ with a U, came out at 0.7 to 1.4 times their measured conductivities, but Cr₂O₃ at 3.4 times.", "The strongest bonds set the cubic forces' share, which says little of a loosely held atom.", "The carriers' medians are weighted by the heat that each mode carries, and that of the free path needn't be the product of the other two. These medians follow whichever modes still carry the heat, so more scattering can raise them.", "Branches are counted from the lowest at each wavevector.", "The phonons' mesh has 1,089 wavevectors, and a listed mode's share of the heat is that of all its equivalent wavevectors together. The modes nearest Γ also stand for the longer waves that the mesh misses, so their shares, and those of the lowest frequencies, depend on the mesh.", "Tunnelling between branches is in the conductivity, and is left out of the shares of the heat and of the medians.", "An element's sites are numbered in the order in which the structure lists them.", "The heat capacity and the diffusivity too are the vibrations' alone.", "Wavevectors q are in the reciprocal axes of the conventional cell.", "The values leave out spin–orbit coupling.", "The remaining notes are on the crystal's structure and ground state.", "In our tests on oxides, the gap in r²SCAN with a U missed measured ones by 0.5 eV on average, and was about as often too wide as too narrow.", "r²SCAN+U can choose the wrong magnetic order, or give one to a crystal that really has none."], "caution": "Some of these results are doubtful; see the notes after them.", "structure": {"cell": {"a": 5.412, "b": 5.415, "c": 5.744, "alpha": 116.78, "beta": 91.15, "gamma": 119.84}, "sites": [["La", "1a", 0, 0, 0], ["Fe", "1a", 0.2243, 0.4511, 0.6675], ["Fe", "1a", 0.7428, 0.4782, 0.1989], ["Sn", "1a", 0.5261, 0.0558, 0.572], ["O", "1a", 0.1273, 0.5861, 0.397], ["O", "1a", 0.3912, 0.3307, 0.8762], ["O", "1a", 0.4425, 0.2806, 0.4021], ["O", "1a", 0.5481, 0.9327, 0.8683], ["O", "1a", 0.8255, 0.967, 0.4013], ["O", "1a", 0.9435, 0.4932, 0.8649]], "relaxed_in": "r²SCAN+U (U = 2.5 eV on Fe)", "starting_structure": "a calculated one from the Alexandria database"}, "values": {"conductivity_W_per_m_K": 4.4, "conductivity_by_axis_W_per_m_K": {"a": 4.8, "b": 4.5, "c": 4.1}, "principal_conductivities_W_per_m_K": [4.0, 4.4, 4.8], "isotopically_pure_conductivity_W_per_m_K": 4.4, "conductivity_in_100_nm_grains_W_per_m_K": 2.7, "conductivity_by_axis_within_one_100_nm_grain_W_per_m_K": {"a": 3.0, "b": 2.8, "c": 2.5}, "frequency_below_which_heat_is_carried_in_100_nm_grains_cm-1": {"50%": 63, "90%": 217}, "percent_of_heat_by_the_lowest_three_branches_in_100_nm_grains": 78, "lattice_thermal_diffusivity_mm2_per_s": 1.6, "isochoric_heat_capacity_MJ_per_m3_K": 2.68, "heat_carriers": {"median_free_path_nm": 58, "median_speed_km_per_s": 2.9, "median_lifetime_ps": 16, "percent_of_heat_capacity_that_carries_half_the_heat": 0.34}, "frequency_below_which_heat_is_carried_cm-1": {"50%": 47, "90%": 150}, "percent_of_heat_by_frequency_cm-1": {"0 to 25": 15, "25 to 50": 38, "50 to 75": 23, "75 to 100": 10, "100 to 125": 1, "125 to 150": 2, "150 to 175": 2, "175 to 200": 1, "200 to 225": 1, "225 to 250": 1, "over 250": 5}, "percent_of_heat_by_branch": {"1": 23, "2": 31, "3": 33, "4": 1, "5": 1, "6": 2, "7 to 30": 9}, "modes_that_carry_the_most_heat": [{"branch": 3, "at": "q = (1/11, −1/11, 0)", "equivalent_wavevectors": 2, "frequency_cm-1": 43, "speed_km_per_s": 6.1, "lifetime_ps": 39, "percent_of_heat": 3.9}, {"branch": 3, "at": "q = (1/11, 0, 0)", "equivalent_wavevectors": 2, "frequency_cm-1": 44, "speed_km_per_s": 6.3, "lifetime_ps": 37, "percent_of_heat": 3.8}, {"branch": 3, "at": "q = (0, 1/11, −1/9)", "equivalent_wavevectors": 2, "frequency_cm-1": 44, "speed_km_per_s": 5.8, "lifetime_ps": 35, "percent_of_heat": 3.4}, {"branch": 3, "at": "q = (0, 0, 1/9)", "equivalent_wavevectors": 2, "frequency_cm-1": 42, "speed_km_per_s": 5.3, "lifetime_ps": 38, "percent_of_heat": 3.0}, {"branch": 2, "at": "q = (0, 1/11, 0)", "equivalent_wavevectors": 2, "frequency_cm-1": 25, "speed_km_per_s": 3.3, "lifetime_ps": 75, "percent_of_heat": 2.1}, {"branch": 3, "at": "q = (0, 1/11, 0)", "equivalent_wavevectors": 2, "frequency_cm-1": 44, "speed_km_per_s": 5.8, "lifetime_ps": 21, "percent_of_heat": 1.8}, {"branch": 2, "at": "q = (1/11, 0, −1/9)", "equivalent_wavevectors": 2, "frequency_cm-1": 27, "speed_km_per_s": 3.2, "lifetime_ps": 62, "percent_of_heat": 1.6}, {"branch": 1, "at": "q = (1/11, 0, −1/9)", "equivalent_wavevectors": 2, "frequency_cm-1": 24, "speed_km_per_s": 3.2, "lifetime_ps": 57, "percent_of_heat": 1.5}], "heat_capacity_weighted_anharmonic_linewidth_percent_of_frequency": 2.6, "cubic_forces_at_classical_thermal_displacements_percent_of_harmonic": 16, "four_phonon_percent_of_heat_carrying_phonons_scattering": 6, "tunnelling_percent_of_conductivity": 8}, "ground_state": {"method": "r²SCAN+U", "program": "dft", "energy_above_hull_meV_per_atom": 86, "magnetic_order": "ferrimagnetic"}, "notes_on_the_results": {"notes": ["Those differ slightly, which adds to the error of any difference between the runs, and can by itself fail a check.", "The direction of the lowest principal value lies 8° from the normal to a and b.", "The conductivity would be 6% higher without four-phonon scattering, and unchanged in the relaxation-time approximation.", "Our own correction for the longest sound waves, which phono3py's mesh samples poorly, gives 17% of the conductivity.", "The grains' walls are taken to scatter every phonon. The conductivity in grains includes 0.33 W/(m K) of tunnelling, which was calculated again with the walls' scattering added to the modes' widths. The values by axis within one grain include tunnelling.", "Tunnelling isn't calculated again for the mean values without four-phonon scattering and with one isotope of each element, but is held at 0.33 W/(m K).", "By the fitted force constants, the lowest optical mode at Γ is 123 cm⁻¹, with 59% of its kinetic energy on La, 20% on Sn and 14% on Fe (13% on Fe2); and the lowest mode of the waves that double the cell, at q = (1/2, 1/2, 0), is 53 cm⁻¹, with 53% of its kinetic energy on La, 22% on O, 14% on Fe and 11% on Sn. A mode can be low because its atoms are heavy, so these shares needn't show which atom is held most loosely.", "A separate calculation of its harmonic spectrum, by frozen waves, found no imaginary mode at its own wavevectors.", "The remaining notes are on the crystal's structure and ground state.", "The lowest calculated mixture of competing phases rests on the fitted energy of Fe, with which that metal's compounds are usually off by 0.1 eV for each of its atoms, and seldom by over 0.3. Alloys and other metal-rich compounds of Fe are left out in r²SCAN+U, and one of them might lower the mixture."]}, "run_times": {"this_property": ["Drawing of randomly displaced supercells: 3 s on 4 vCPUs (AMD EPYC).", "r²SCAN+U single point, 268 runs (spin-polarised): from 13 s (30 atoms, 18 k-points) to 3.8 min (50 atoms, 12 k-points) on 16 vCPUs, summing to 4.6 h.", "r²SCAN+U single point, 30 runs (30 atoms, 12 k-points, spin-polarised): 73 s to 3.4 min each on 4 vCPUs (Intel Xeon), summing to 59 min.", "r²SCAN+U single point, 2 runs (spin-polarised): 8.2 min (40 atoms, 12 k-points) and 18 min (50 atoms, 9 k-points) on 16 vCPUs (Intel Xeon).", "PBEsol+U single point, 4 runs (10 atoms, spin-polarised): from 14 s (48 k-points, light settings) to 33 s (100 k-points) on 4 vCPUs (Intel Xeon), summing to 90 s.", "PBEsol+U search for the lowest filling of the orbitals, 2 runs (10 atoms, 3×3×3 k-mesh, spin-polarised, light settings): 15 to 70 s each on 4 vCPUs (Intel Xeon).", "PBEsol+U relaxation, 2 runs (10 atoms, spin-polarised): 20 s (7×7×7 k-mesh, 2 steps) and 29 s (100 k-points, 8 steps) on 16 vCPUs.", "PBEsol+U single point with band energies, 2 runs (10 atoms, 7×7×7 k-mesh, spin-polarised): 32 s (bands at 29 k-points) and 56 s (bands at 260 k-points) on 16 vCPUs (Intel Xeon).", "PBEsol+U DFPT permittivity and Born charges with their ground state (10 atoms, 5×5×5 k-mesh, 6×6×6 k-mesh for the field's response in a reduced basis, 640-point k-mesh for the sum of the electric susceptibility, spin-polarised): 5.4 min on 16 vCPUs (Intel Xeon).", "phono3py and FourPhonon, phonon Boltzmann transport with three-phonon scattering and randomly sampled four-phonon processes, after a fit of force constants to given forces (10 atoms, 1,089 three-phonon q-points): 19 min on 16 vCPUs (AMD EPYC).", "Together these used 91 vCPU-hours."]}}